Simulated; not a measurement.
{"formula": "Sr4Au2In5", "space_group": "P2/m", "property": "electric field gradients and quadrupole couplings", "method": {"name": "r²SCAN", "program": "dft", "known_error": "These runs use's own PAW data, which differ from the ground state's."}, "notes": ["The gradients are for atoms at rest. Vzz is the tensor's principal value of largest size. A coupling is the size of eQVzz/h, for the isotope's tabulated quadrupole moment Q (Stone, IAEA, INDC(NDS)-0833, 2021). A site's number counts its element's sites in the structure's order.", "Spin–orbit coupling is left out, which can move the gradients at and beside Au and In. In our tests it moved some heavy elements' by next to nothing, and Bi's in Bi₂Se₃ by over half."], "caution": "Some of these results are doubtful; see the notes after them.", "values": {"sites": {"Sr1": {"Vzz_1e21_V_per_m2": 1.12, "asymmetry": 0.33, "isotope": "87Sr", "quadrupole_coupling_size_MHz": 8.26, "highest_NQR_line_MHz": 1.36}, "Sr2": {"Vzz_1e21_V_per_m2": 2.0, "asymmetry": 0.35, "isotope": "87Sr", "quadrupole_coupling_size_MHz": 14.7, "highest_NQR_line_MHz": 2.43}, "Au": {"Vzz_1e21_V_per_m2": 30.6, "asymmetry": 0.21, "Vzz_axis": "along b", "isotope": "197Au", "quadrupole_coupling_size_MHz": 405, "highest_NQR_line_MHz": 204}, "In1": {"Vzz_1e21_V_per_m2": 19.0, "asymmetry": 0.62, "isotope": "115In", "quadrupole_coupling_size_MHz": 355, "highest_NQR_line_MHz": 57.3}, "In2": {"Vzz_1e21_V_per_m2": 11.1, "asymmetry": 0.99, "isotope": "115In", "quadrupole_coupling_size_MHz": 206, "highest_NQR_line_MHz": 31.5}, "In3": {"Vzz_1e21_V_per_m2": 10.3, "asymmetry": 0.58, "isotope": "115In", "quadrupole_coupling_size_MHz": 191, "highest_NQR_line_MHz": 31.0}}}, "structure": {"cell": {"a": 8, "b": 3.963, "c": 10.308, "beta": 94.13}, "sites": [["Sr", "2m", 0.2495, 0, 0.552], ["Sr", "2m", 0.3336, 0, 0.1294], ["Au", "2n", 0.438, 0.5, 0.3634], ["In", "1b", 0, 0.5, 0], ["In", "2n", 0.0557, 0.5, 0.2941], ["In", "2n", 0.3013, 0.5, 0.8361]], "relaxed_in": "r²SCAN", "starting_structure": "a calculated one from the Alexandria database"}, "ground_state": {"method": "r²SCAN", "program": "dft", "energy_above_hull_meV_per_atom": 115, "magnetic_order": "none"}, "notes_on_the_results": {"notes": ["By Löwdin's projections in the DFT code, Au's d orbitals hold 9.68 electrons, and dxy + dx²−y² − (dxz + dyz)/2 − dz² is −0.01, with z along the axis of Vzz. These counts move charge from anions to cations, so they compare only between sites with like neighbours, and to about 0.03 electron. A positive imbalance makes Vzz more positive, but uneven p orbitals, which aren't counted, often outweigh it.", "The gradient at Au is less sure than the known error says. Those of linear gold(I) were 11 to 38% too small, and those of square-planar gold(III) up to 1.9 mm/s off, most of all where the measured one is near zero.", "At Sr1, Sr2, In1, In2 and In3, a coarser mesh of k-points may change the gradient by up to a quarter, or by 0.04 × 10²¹ V/m² where it is small.", "Where the asymmetry is near 1, Vzz's sign and axis say little."]}, "run_times": {"this_property": ["r²SCAN single point with electric field gradients (11 atoms, 560 k-points): 92 s on 4 vCPUs (Intel Xeon).", "r²SCAN single point with electric field gradients on a coarser k-mesh as a check (11 atoms, 270 k-points): 83 s on 4 vCPUs (Intel Xeon).", "r²SCAN single point (11 atoms, 280 k-points): 29 s on 16 vCPUs (Intel Xeon).", "Together these used 19 vCPU-minutes."]}}